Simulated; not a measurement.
{"formula": "ZrO2", "space_group": "P4_2/nmc", "property": "a dopant's or impurity's charge states, levels and formation energy", "of": {"defect": "interstitial B"}, "series": ["Guests between the atoms in ZrO2 (P4_2/nmc)", "B between the atoms in different crystals"], "results": {"r²SCAN": {"method": {"name": "r²SCAN supercell at one k-point, searched from several starting structures in PBEsol, with more supplied afterwards, corrected for its size, and set against HSE06's band edges, with the energies of the states that are stable or nearly so from a larger supercell of 144 atoms", "program": "VASP 6.6.1 for the supercells and the alignment of the band edges, and our DFT code for the host's permittivities, gap in HSE06 and competing phases, with our own scripts for the search, the relaxations and the size correction", "known_error": "As it's run here, against 10 measured levels of interstitials (all in Si or Ge), this method was 0.08 eV off on average, or 7% of the gap (18% at worst), where guessing mid-gap is 27% off. Any that it didn't find in the gap (2) count as at its edge. That passed our mark. The tests of the method as it's run here weren't blind: the calculation, and our rules for which values count, were refined after results on those cases had been seen, though nothing was fitted to them. Formation energies were checked only for 8 interstitial 3d metals in Si, and were 0.43 eV (16%) from measured ones on average, and mostly too low.", "formation_energies": "They are VASP's, all lowered by 0.17 eV, which is our DFT code's difference from it on single points at a charge of +3, each with its own elements. That is because VASP's PAW files here are lighter."}, "values": {"host_band_gap_in_HSE06_eV": 5.71, "stable_charges": [3, -3], "further_charges_may_be_stable": true, "transition_levels": [{"charges": "+3/-3", "above_valence_band_eV": 4.67, "below_conduction_band_eV": 1.04}], "formation_energy_with_fermi_level_at_valence_band_top_eV": {"+3": -9.87, "0": 4.97, "-1": 9.43, "-2": 14.32, "-3": 18.13}, "formation_energy_with_fermi_level_in_mid_gap_eV": -1.31, "growth_for_these_energies": {"chemical_potentials_from_elements_at_0_K_eV": {"B": 0.0}}}, "bader_charges": {"method": "Bader's partition of r²SCAN's density in our DFT code, on VASP's structures and spins, in units of e. They are usually much smaller than formal charges.", "by_the_cell's_charge": {"+3": {"guest": 2.42, "nearest_neighbours": [{"element": "O", "count": 4, "mean_charge": -1.47, "in_the_perfect_crystal": -1.35}]}, "−3": {"guest": -0.7, "nearest_neighbours": [{"element": "O", "count": 1, "mean_charge": -1.49, "in_the_perfect_crystal": -1.35}]}}}, "second_code": {"method": "Our DFT code repeated the stable states in r²SCAN as single points on VASP's structures and spins, with its own PAW files and its own energies of the elements. It then searched each for a lower electronic state, with the spin free and the atoms held. The structures, the band edges, any change in a larger supercell and any hydrogen-like estimate are taken from the first calculation, so those aren't checked.", "levels_above_valence_band": {"(+3/−3)": {"VASP_eV": 4.67, "dft_eV": 4.67, "difference_as_percent_of_the_gap": 0.1}}, "formation_energy_from_the_elements_in_mid_gap": {"dft_eV": -1.31, "difference_as_percent": -15.3}, "search_by_charge": {"+3": "It found no state more than 0.05 eV lower.", "−3": "It found no state more than 0.05 eV lower."}}}, "HSE06": {"method": {"name": "HSE06 supercell at one k-point, with the atoms relaxed from where r²SCAN left them after a search in PBEsol, and from the structures that were supplied afterwards, and corrected for its size, with r²SCAN's changes of energy in a larger supercell of 144 atoms", "program": "Our DFT code, after the semilocal runs in VASP 6.6.1, with our own scripts for the search, the relaxations and the size correction", "known_error": "As it's run here, against 9 measured levels of interstitials (all in Si or Ge), this method was 0.13 eV off on average, or 12% of the gap (28% at worst), where guessing mid-gap is 26% off. Any that it didn't find in the gap (2) count as at its edge. That missed our pass mark, since it lacked over a fifth of the levels. It gave no value for 1 more. The tests of the method as it's run here weren't blind: the calculation, and our rules for which values count, were refined after results on those cases had been seen, though nothing was fitted to them."}, "values": {"host_band_gap_eV": 5.71, "stable_charges": [3, -3], "further_charges_may_be_stable": true, "transition_levels": [{"charges": "+3/-3", "above_valence_band_eV": 4.75, "below_conduction_band_eV": 0.95}]}}, "DD-RSH-CAM": {"method": {"name": "DD-RSH-CAM supercell at one k-point, with the atoms relaxed from where r²SCAN left them after a search in PBEsol, and from the structures that were supplied afterwards, and corrected for its size, with r²SCAN's changes of energy in a larger supercell of 144 atoms", "program": "Our DFT code, after the semilocal runs in VASP 6.6.1, with our own scripts for the search, the relaxations and the size correction", "known_error": "As it's run here, against 9 measured levels of interstitials (all in Si or Ge), this method was 0.23 eV off on average, or 20% of the gap (54% at worst), and mostly too high, where guessing mid-gap is 26% off. Any that it didn't find in the gap (2) count as at its edge. That missed our pass mark, since it lacked over a fifth of the levels. It gave no value for 1 more. The tests of the method as it's run here weren't blind: the calculation, and our rules for which values count, were refined after results on those cases had been seen, though nothing was fitted to them."}, "values": {"host_band_gap_eV": 6.64, "stable_charges": [3, -3], "further_charges_may_be_stable": true, "transition_levels": [{"charges": "+3/-3", "below_conduction_band_eV": 1.24}]}}}, "formation_energy_from_the_elements_in_mid_gap": {"about": "The guest comes from its element at 0 K, and any atom that it replaces returns to its own, so no compound limits their chemical potentials. The Fermi level is in the middle of HSE06's gap, and each method has its own lowest charge there. The elements have r²SCAN's structures and magnetic orders in each method, but for weak moments and moves worth under 0.05 eV, and any change that r²SCAN found in a larger supercell is added in each. Unless it's noted otherwise, the r²SCAN and rev-vdW-DF2 values are VASP's, shifted by our DFT code's difference from it on single points in r²SCAN. The HSE06 value comes from the same code and supercells as its levels, with no dispersion forces. The rev-vdW-DF2 value comes from single points in VASP on r²SCAN's structures and spins, at each charge within 0.5 eV of the lowest in r²SCAN. HSE06's and rev-vdW-DF2's formation energies haven't been checked against measurements.", "r²SCAN": {"program": "VASP, shifted towards our DFT code", "charge": 3, "energy_eV": -1.31}, "HSE06": {"program": "our DFT code", "charge": 3, "energy_eV": -1.78, "by_charge_with_fermi_level_at_valence_band_top_eV": {"+3": -10.34, "−3": 18.18}}, "rev-vdW-DF2": {"program": "VASP, shifted towards our DFT code", "charge": 3, "energy_eV": -0.91}, "agreement": {"on_the_sign": "they agree", "spread_eV": 0.87, "spread_as_percent_of_the_mean_size": 65}}, "explaining_quantities": {"about": "These are for the first supercell, and the charges that came out stable, except those whose energy is only an estimate. Each functional relaxes from the last one's structure, and stops once it's predicted to gain under 8 meV more (16 in r²SCAN, after its first step), so distances may be a few hundredths of an Å off its own minimum, or still the last one's. One k-point can split bonds that should be equal, by as much as 6% for a soft centre in a narrow gap, and so a splitting of that size doesn't show a real distortion. A guest's move off its site may be false too. Orbitals are Kohn–Sham ones at the supercell's one k-point, which misses the band edges, and count from that functional's own valence-band top with no correction for the cell's charge, so they aren't transition levels. The nearest atoms needn't all be bonded.", "host_band_edges_on_r²SCAN's_structure_with_the_mean_potentials_aligned": {"r²SCAN": {"valence_band_top_eV": 0.0, "conduction_band_bottom_eV": 4.59}, "HSE06": {"valence_band_top_eV": -0.72, "conduction_band_bottom_eV": 4.99}}, "host_static_permittivity_in_r²SCAN_principal_values": [18.0, 76.2, 76.2], "r²SCAN": {"moments_and_shares": "within VASP's atomic spheres", "by_charge": {"+3": {"nearest_atoms_Å": {"O": [1.48, 1.48, 1.48, 1.49]}, "largest_move_of_a_host_atom_Å": 0.6, "the_cell's_moment_μB": 0, "highest_filled_orbital": {"eV": 0.08, "percent_on_the_guest": 0}, "lowest_empty_orbital": {"eV": 4.65, "percent_on_the_guest": 0}}, "-3": {"nearest_atoms_Å": {"O": [1.44], "Zr": [2.11, 2.2, 2.23]}, "largest_move_of_a_host_atom_Å": 1.64, "the_cell's_moment_μB": 0, "highest_filled_orbital": {"eV": 2.33, "percent_on_the_guest": 25}, "lowest_empty_orbital": {"eV": 4.65, "percent_on_the_guest": 0}}}}, "HSE06": {"moments_and_shares": "Hirshfeld's and Voronoi's, in our DFT code", "by_charge": {"+3": {"nearest_atoms_Å": {"O": [1.47, 1.48, 1.48, 1.48]}, "largest_move_of_a_host_atom_Å": 0.6, "the_cell's_moment_μB": 0, "highest_filled_orbital": {"eV": 0.07, "percent_on_the_guest": 0}, "lowest_empty_orbital": {"eV": 5.81, "percent_on_the_guest": 0}}, "-3": {"nearest_atoms_Å": {"O": [1.43], "Zr": [2.1, 2.2, 2.23]}, "largest_move_of_a_host_atom_Å": 1.63, "the_cell's_moment_μB": 0, "highest_filled_orbital": {"eV": 2.68, "percent_on_the_guest": 37}, "lowest_empty_orbital": {"eV": 5.79, "percent_on_the_guest": 1}}}}, "DD-RSH-CAM": {"moments_and_shares": "Hirshfeld's and Voronoi's, in our DFT code", "by_charge": {"+3": {"nearest_atoms_Å": {"O": [1.47, 1.47, 1.47, 1.47]}, "largest_move_of_a_host_atom_Å": 0.6, "the_cell's_moment_μB": 0, "highest_filled_orbital": {"eV": 0.05, "percent_on_the_guest": 0}, "lowest_empty_orbital": {"eV": 6.72, "percent_on_the_guest": 0}}, "-3": {"nearest_atoms_Å": {"O": [1.42], "Zr": [2.1, 2.2, 2.23]}, "largest_move_of_a_host_atom_Å": 1.63, "the_cell's_moment_μB": 0, "highest_filled_orbital": {"eV": 3.04, "percent_on_the_guest": 38}, "lowest_empty_orbital": {"eV": 6.71, "percent_on_the_guest": 1}}}}}, "structure": {"host": {"relaxed_in": "r²SCAN", "relaxed_by": "our DFT code", "origin_choice": 2, "cell": {"a": 3.601, "c": 5.227}, "sites": [["Zr", "2a", 0.75, 0.25, 0.75], ["O", "4d", 0.25, 0.25, 0.0532]], "starting_structure": "a calculated one from the Materials Project"}, "defect_in_r²SCAN": {"supercell_vectors_Å": [[3.601, 7.202, -5.227], [3.601, 7.202, 5.227], [7.202, -3.601, -5.227]], "the_16_nearest_atoms_from_the_guest_by_charge_Å": {"+3": [["O", -1.25, 0.0, -0.8], ["O", 1.25, 0.0, -0.8], ["O", 0.0, 1.25, 0.8], ["O", 0.0, -1.25, 0.8], ["O", 0.0, 1.9, -1.7], ["O", 0.01, -1.9, -1.7], ["O", -1.9, 0.0, 1.7], ["O", 1.9, 0.0, 1.7], ["Zr", 1.89, -1.89, -0.03], ["Zr", -1.9, 1.89, -0.03], ["Zr", 1.89, 1.9, 0.03], ["Zr", -1.89, -1.89, 0.03], ["Zr", 0.0, 0.0, 2.7], ["Zr", 0.0, 0.0, -2.7], ["O", 1.84, 0.02, -3.58], ["O", -0.02, 1.84, 3.58]], "-3": [["O", 1.21, -0.04, -0.79], ["Zr", -1.67, -0.23, 1.27], ["Zr", 1.74, -0.01, 1.35], ["Zr", -0.17, -1.62, -1.52], ["Zr", 0.16, 1.85, -1.26], ["O", -0.23, 0.21, -2.7], ["O", -0.04, -0.13, 2.83], ["O", -1.97, -2.09, -0.27], ["O", 1.52, -2.43, -0.39], ["O", -1.87, 2.19, -0.64], ["O", 2.01, 2.21, -0.25], ["O", -1.65, 1.71, 2.04], ["O", 1.67, 1.76, 2.33], ["O", 1.81, -1.83, 2.24], ["O", -3.49, 0.04, 0.14], ["O", -1.75, -2.03, 2.36]]}}}, "notes": {"on all the methods": ["Charges from +3 to −3 were calculated, in a supercell of 60 atoms whose images lie 9.6 Å apart. There, at one mean-value k-point, away from Γ, VASP relaxed 83 defect structures with PBEsol, and then, with r²SCAN, the best at each charge that the defect held. A relaxation stops, often at its first step in the second functional, once it is predicted to gain under 4 meV more in the first or 8 meV in the second (16 after its first step), and that gain is counted. One that runs out of steps may have up to 50 meV left. The size correction (after Kumagai and Oba) uses a static permittivity of 18 to 76 by axis. Of the structures in PBEsol, 48 began from random places, at charges of +3, +2, 0 and −1, and two of these came to no usable end. Where PBEsol left other forms near the best there, the lowest few were relaxed in r²SCAN too. Last, ten in PBEsol began from the best structure of a nearby charge, which led to a lower state at a charge of +1. That stage, with its finds carried to nearby charges, lowered the first supercell's own state by 0.80 eV at +1. Since the first supercell's size can decide between close structures, one more of them, at a charge of +3, was relaxed in r²SCAN in a larger one too. No clearly lower state came of that. After all that, two more structures were supplied, since other runs of ours suggested a lower state or a further stable charge. At −2 and −3 there were two that we had reached by relaxations, at this charge or others, from a starting structure with the guest in a host atom's place and that atom beside it. Each was relaxed in r²SCAN in the first supercell and, if it was sound there, in the larger one, which decides. At −2 and −3 it gave the only state that the defect holds by itself in r²SCAN. This study's search in PBEsol hadn't reached −2 and −3. Each form that we had reached so was also tried in PBEsol at any nearby charge where it seemed promising, and only the best were supplied.", "But for what was supplied, only its likeliest places and some random ones were calculated, so a lower one may have been missed.", "A guest that takes a host atom's site, and leaves that atom between the others, can count as this defect too, but the search often misses such forms. The values aren't compared with those of the two as separate defects, which may cost less.", "At a charge of −3 it has in effect taken one O's site in the first supercell, so the atom without a site is the host's.", "At a charge of +1 the larger supercell changed the energy by far more than is usual, so the two cells may have relaxed to different structures, and the energies and levels there are less sure.", "Only the nearest neighbours are listed, so longer bonds may be left out.", "Every value leaves out spin–orbit coupling, which in r²SCAN hardly changes the host's gap.", "The host was relaxed with its symmetry kept. On a coarser k-mesh that both codes took, VASP's gap with the supercell's PAW files differs from our DFT code's in HSE06 by +0.002 eV (+0.0%), and in DD-RSH-CAM by +0.007 eV (+0.1%).", "DD-RSH-CAM's share of exact exchange comes from the electronic permittivity in r²SCAN, and wasn't made self-consistent. Fitted to the screening in the random-phase approximation on r²SCAN's bands, its inverse range is 1.49 Å⁻¹.", "The search can still miss a lower structure. In 91 settled defects of a random sample, twelve further random starting structures at each charge that they held lowered the least energy at some Fermi level by over 0.1 eV in 11, in r²SCAN's first supercell. The median of those falls was 0.4 eV (17% of the gap), and the largest 1.9 eV. Counting unstable charges too, 27 of 424 states fell by over 0.1 eV. This record's values include no such further random structures.", "To scale any error here, 0.1 eV is 1.8% of this crystal's gap in HSE06. The tests and other runs of ours that the methods' notes cite mostly used earlier builds of the programs."], "on r²SCAN": ["Aligned by the mean electrostatic potential, HSE06's valence-band top lies 0.72 eV below r²SCAN's, and its conduction-band bottom 0.40 eV above r²SCAN's, whose gap is 4.59 eV with the supercell's settings. Unless it is said below, a deep level stays put while those edges move, so its depth changes by that edge's shift.", "With r²SCAN, VASP also relaxed the states that are stable or nearly so in a larger supercell, of 144 atoms whose images lie 12.7 Å apart, and corrected them likewise. The results include those changes, while the structures are the first cell's. Any other charge takes the change of the nearest one that was repeated without a trapped carrier. Counting from the valence-band top, the first cell alone gave (+3/−3) at 4.67 eV. A still larger cell might move the formation energy by up to as much again, either way.", "The level (+3/−3) takes more than one electron at once (negative U), and there the charge +2 lies 0.48 eV higher with its electron self-trapped (and its self-interaction taken out), +1 lies 1.06 eV higher, 0 lies 0.84 eV higher, −1 lies 0.64 eV higher and −2 lies 0.86 eV higher.", "At a charge of +3, it has 4 O at 1.48 Å. At a charge of −3, it has 1 O at 1.44 Å, and one O atom has moved 1.6 Å away from it.", "At a charge of −1 it or the atoms near it can rearrange, but the best such structure that was found misses being stable by 0.64 eV where it comes nearest: it has 2 O at 1.50 Å.", "The following capture's numbers are only for information, and aren't settled, since one of its two states is never stable. At a charge of +2 the defect can capture a hole from the valence-band top, which frees 5.14 eV. The atoms then move, by 3.4 amu^½ Å in mass-weighted distance, and give 0.86 eV to phonons, so the emission peaks at 4.28 eV. That relaxation includes its change of +0.22 eV from the first supercell to the larger one in r²SCAN. Of the first supercell's 0.64 eV, 0.23 eV is the correction for the cell's size, mostly for the ions' polarisation beyond it. The motion and its forces are only those within the cell. By the forces that set off that motion, the phonons' mean energy is 63 meV, and so the Huang–Rhys factor is 14. That makes the band 0.55 eV wide at half its height in the cold, and 0.60 eV at 300 K. The two states' parabolas cross 5.3 eV up, which is the classical barrier to capture without light. Any error in HSE06's gap passes into these energies. This capture is at the level (+3/+2), 5.14 eV above the valence-band top and 0.57 eV below the conduction-band bottom. That isn't among the levels above, since the state at a charge of +2 misses being stable by 0.48 eV where it comes nearest. In that state the electron traps itself. 56% of its orbital is on one Zr, with 11% on another Zr nearby. The first Zr's 8 bonds to O, of 2.05 to 2.55 Å, change by between −0.11 and +0.23 Å.", "The study stops at a charge of −3, though the defect may have room for more electrons. So a level may be missing, and the formation energy too high where the Fermi level is high.", "With the Fermi level at the valence-band top, the formation energy is −4.73 eV at a charge of +2 and 0.52 eV at +1. By these runs those charges are never stable.", "HSE06 often makes so wide a gap too narrow, by a few tenths of an eV or, in the widest, by over 2 eV, so levels may lie further from one edge or both than is given, and one just inside the true gap may be missed. The edges' error also passes into the formation energies of charged states, and of those with a shallow or localised carrier.", "The formation energies count from the elements at 0 K, and not from a real growth, since a compound that limits that is held out so that predictions can be checked on it. So they don't tell how readily the defect forms, and may be below zero."], "on HSE06": ["Our DFT code then relaxed the perfect cell and eight of the defect's structures in HSE06, on the same lattice. The perfect cell's atoms moved by up to 0.02 Å, which gained 0.02 eV, and the defect's structures were given the same moves beforehand. The valence-band top and the gap of 5.71 eV are HSE06's by our DFT code for the crystal's own cell, whose atoms were relaxed likewise, but on a k-mesh and with its symmetry kept. That hardly changed the gap.", "At each structure's end our DFT code searched for a lower electronic state, with the net spin free. The atoms were held in that search, so it can miss a state that is lower only once they have moved. For the states that count it found none more than 0.03 eV lower.", "Last, this hybrid relaxed the defect straight from each supplied structure. At −2 and −3 that gave the state that counts, whose gain on relaxing is from there.", "With r²SCAN, VASP also relaxed the states that are stable or nearly so in a larger supercell, of 144 atoms whose images lie 12.7 Å apart, and corrected them likewise. HSE06 wasn't run in that cell, and its energies at those charges are given the same changes. Any other charge takes the change of the nearest one that was repeated without a trapped carrier. Where its own electron is spread and not trapped, that state takes the change of the one without it.", "As the Fermi level rises through the gap, the defect's charge goes from +3 to −3. (+3/−3) lies 4.75 eV above the valence-band top and 0.95 eV below the conduction-band bottom. It takes more than one electron at once (negative U), and there the charge +2 lies 0.37 eV higher, +1 lies 0.98 eV higher, 0 lies 0.95 eV higher, −1 lies 0.60 eV higher and −2 lies 1.01 eV higher.", "Counting from the valence-band top, the study from r²SCAN's energies, in the same gap, has (+3/−3) at 4.67 eV.", "At a charge of +3, it has 4 O at 1.48 Å. At a charge of −3, it has 1 O at 1.43 Å, and one O atom has moved 1.6 Å away from it.", "At a charge of −1 it can rearrange, but the best such structure that was found misses being stable by 0.60 eV where it comes nearest: it has 2 O at 1.49 Å.", "The defect's own relaxation in HSE06 gained 0.02 eV at +3, 0.02 eV at +2, 0.03 eV at +1, 0.02 eV at 0, 0.04 eV at −1, 0.02 eV at −2 and 0.02 eV at −3.", "The following capture's numbers are only for information, and aren't settled, since one of its two states isn't counted as stable. At a charge of +2 the defect can capture a hole from the valence-band top, which frees 5.12 eV. The atoms then move, by 1.8 amu^½ Å in mass-weighted distance, and give 0.84 eV to phonons, so the emission peaks at 4.27 eV. That relaxation includes its change of +0.22 eV from the first supercell to the larger one in r²SCAN. Of the first supercell's 0.62 eV, 0.13 eV is the correction for the cell's size, mostly for the ions' polarisation beyond it. The motion and its forces are only those within the cell. By the forces that set off that motion, the phonons' mean energy is 67 meV, and so the Huang–Rhys factor is 13. That makes the band 0.56 eV wide at half its height in the cold, and 0.60 eV at 300 K. The two states' parabolas cross 5.4 eV up, which is the classical barrier to capture without light. Any error in HSE06's gap passes into these energies. This capture is at the level (+3/+2), 5.12 eV above the valence-band top and 0.59 eV below the conduction-band bottom. That isn't among the levels above, since the state at a charge of +2 misses being stable by 0.37 eV where it comes nearest. In that state, with one unpaired electron and 57% of the atoms' spin on four Zr, it has 4 O at 1.47 Å.", "The study stops at a charge of −3, though the defect may have room for more electrons. So a level may be missing where the Fermi level is high.", "HSE06 often makes so wide a gap too narrow, by a few tenths of an eV or, in the widest, by over 2 eV, so levels may lie further from one edge or both than is given, and one just inside the true gap may be missed."], "on DD-RSH-CAM": ["Our DFT code then relaxed the perfect cell and eight of the defect's structures in DD-RSH-CAM, on the same lattice. The perfect cell's atoms moved by up to 0.03 Å, which gained 0.08 eV, and the defect's structures were given the same moves beforehand. The valence-band top and the gap of 6.64 eV are DD-RSH-CAM's by our DFT code for the crystal's own cell, whose atoms were relaxed likewise, but on a k-mesh and with its symmetry kept. That widened the gap by 0.03 eV. DD-RSH-CAM's share of exact exchange falls from 100% at short range to 20% at long range, which is the inverse of the crystal's electronic permittivity, and is half way between at 0.3 Å. Where a band edge is made of d levels whose shell isn't full, DD-RSH-CAM's gap can be far too wide: by 1 to 3 eV in the monoxides from MnO to NiO (Liu et al., 2020, J. Phys.: Condens. Matter 32, 015502). In our tests it is 0.7 eV too wide in TiO₂, whose shell is empty, and in LiCoO₂, whose cobalt has no moment, it is 6.5 eV where HSE06 gives 4.2.", "At each structure's end our DFT code searched for a lower electronic state, with the net spin free. The atoms were held in that search, so it can miss a state that is lower only once they have moved. For the states that count it found none more than 0.03 eV lower.", "Last, this hybrid relaxed the defect straight from each supplied structure. At −2 and −3 that gave the state that counts, whose gain on relaxing is from there.", "With r²SCAN, VASP also relaxed the states that are stable or nearly so in a larger supercell, of 144 atoms whose images lie 12.7 Å apart, and corrected them likewise. DD-RSH-CAM wasn't run in that cell, and its energies at those charges are given the same changes. Any other charge takes the change of the nearest one that was repeated without a trapped carrier. Where its own electron is spread and not trapped, that state takes the change of the one without it.", "As the Fermi level rises through the gap, the defect's charge goes from +3 to −3. (+3/−3) lies 5.40 eV above the valence-band top and 1.24 eV below the conduction-band bottom. It takes more than one electron at once (negative U), and there the charge +2 lies 0.35 eV higher, +1 lies 0.92 eV higher, 0 lies 1.00 eV higher, −1 lies 0.60 eV higher and −2 lies 1.01 eV higher.", "Counting from the valence-band top, the study from r²SCAN's energies, in HSE06's gap of 5.7 eV, has (+3/−3) at 4.67 eV. That puts (+3/−3) 1.04 eV below HSE06's conduction-band bottom.", "At a charge of +3, it has 4 O at 1.47 Å. At a charge of −3, it has 1 O at 1.42 Å, and one O atom has moved 1.6 Å away from it.", "At a charge of −1 it can rearrange, but the best such structure that was found misses being stable by 0.60 eV where it comes nearest: it has 2 O at 1.47 Å.", "The defect's own relaxation in DD-RSH-CAM gained 0.05 eV at +3, 0.05 eV at +2, 0.08 eV at +1, 0.05 eV at 0, 0.11 eV at −1, 0.09 eV at −2 and 0.08 eV at −3.", "The following capture's numbers are only for information, and aren't settled, since one of its two states isn't counted as stable. At a charge of +2 the defect can capture a hole from the valence-band top, which frees 5.75 eV. The atoms then move, by 1.8 amu^½ Å in mass-weighted distance, and give 0.86 eV to phonons, so the emission peaks at 4.88 eV. That relaxation includes its change of +0.22 eV from the first supercell to the larger one in r²SCAN. Of the first supercell's 0.64 eV, 0.13 eV is the correction for the cell's size, mostly for the ions' polarisation beyond it. The motion and its forces are only those within the cell. By the forces that set off that motion, the phonons' mean energy is 68 meV, and so the Huang–Rhys factor is 13. That makes the band 0.57 eV wide at half its height in the cold, and 0.61 eV at 300 K. The two states' parabolas cross 6.9 eV up, which is the classical barrier to capture without light. Any error in DD-RSH-CAM's gap passes into these energies. This capture is at the level (+3/+2), 5.75 eV above the valence-band top and 0.89 eV below the conduction-band bottom. That isn't among the levels above, since the state at a charge of +2 misses being stable by 0.35 eV where it comes nearest. In that state, with one unpaired electron and 56% of the atoms' spin on four Zr, it has 4 O at 1.46 Å.", "The study stops at a charge of −3, though the defect may have room for more electrons. So a level may be missing where the Fermi level is high."]}, "run_times": ["HSE06 single point, with a search for lower states, in our DFT code (60 atoms): 186 s on 8 vCPUs (AMD EPYC).", "HSE06 relaxation, with a search for lower states, in our DFT code, 7 runs (60 to 61 atoms): 112 to 1,573 s each on 8 vCPUs (AMD EPYC, Intel Xeon).", "HSE06 band edges of the host in our DFT code (6 atoms): 7 s on 16 vCPUs (AMD EPYC).", "HSE06 relaxation of the host's own cell in our DFT code (6 atoms): 18 s on 8 vCPUs (AMD EPYC).", "HSE06 band edges of the host in our DFT code (6 atoms): 16 s on 8 vCPUs (AMD EPYC).", "DD-RSH-CAM single point, with a search for lower states, in our DFT code, 2 runs (60 to 61 atoms): 176 to 276 s each on 8 vCPUs (AMD EPYC, Intel Xeon).", "DD-RSH-CAM relaxation, with a search for lower states, in our DFT code, 7 runs (60 to 61 atoms): 160 to 2,141 s each on 8 vCPUs (AMD EPYC, Intel Xeon).", "DD-RSH-CAM band edges of the host in our DFT code (6 atoms): 8 s on 16 vCPUs (AMD EPYC).", "DD-RSH-CAM relaxation of the host's own cell in our DFT code (6 atoms): 31 s on 8 vCPUs (Intel Xeon).", "DD-RSH-CAM band edges of the host in our DFT code (6 atoms): 13 s on 8 vCPUs (AMD EPYC).", "HSE06 relaxation, with a search for lower states, in our DFT code, 2 runs (61 atoms): 15 to 23 s each on one H100.", "HSE06 single point, with a search for lower states, in our DFT code (61 atoms): 10 s on one H100.", "DD-RSH-CAM relaxation, with a search for lower states, in our DFT code, 2 runs (61 atoms): 24 to 38 s each on one H100.", "HSE06 single point of a reference in our DFT code (12 atoms): 20 s on 8 vCPUs (AMD EPYC).", "r²SCAN single point, with a search for lower states, in our DFT code, 3 runs (60 to 61 atoms): 40 to 58 s each on 8 vCPUs (AMD EPYC 9755, Intel Xeon).", "r²SCAN single point of a reference in our DFT code (12 atoms): 4 s on 8 vCPUs (AMD EPYC)."]}